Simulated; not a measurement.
{"formula": "SrCa3Au", "space_group": "P2_1/m", "property": "orbital make-up of the electronic states", "method": {"name": "r²SCAN, with Löwdin's projections of the states", "program": "our DFT code", "known_error": "In our tests on 61 crystals, our DFT code and VASP agreed within 0.05 eV on a centre and 1 point on a share nine times in ten, but another choice of orbitals often changes a share by 10 to 60% of itself, and typically moves a centre by 0.1 eV, or by 0.3 for an early metal's d and 0.7 for a metal's p."}, "notes": ["Our DFT code projects the states on free atoms' orbitals, made orthogonal by Löwdin's method, and our own script averages over energy, so counts and shares are approximate.", "A shell's centre is the mean energy of the middle 80% of its filled states, over all its element's atoms, and its marks are the means around their 10% and 90% points. Its count includes its share of the bonds, so a formally empty shell has one too.", "Energies are from the Fermi level, and states are counted down to −12 eV. A shell may have gaps between its marks, so its centre is a mean and needn't be a level. Weight in a distant band can pull a mark far out, and the centre too.", "Densities of states are of both spins, and are converged to about 5%, except beside narrow peaks and in dips. Those at the Fermi level are averaged over about 0.1 eV, so beside a steep edge they take in its tail.", "The rest of the states lies in shells that aren't named, such as most elements' outer s, or in no orbital, as between the atoms. Most metals' empty p shells aren't projected on, so their neighbours' counts and shares take in part of that weight.", "The empty d shells of Sr and Ca are projected on for the shares, and not for the counts.", "The d shells of Sr and Ca are wide enough to take in part of the neighbours' states, so their weight at the Fermi level can be too high.", "These states are calculated without spin–orbit coupling, which would split Au 5d."], "caution": "The crystal's structure or ground state is in some doubt; see the notes after the results.", "structure": {"cell": {"a": 6.023, "b": 8.337, "c": 7.85, "beta": 99.39}, "sites": [["Sr", "2e", 0.0274, 0.25, 0.082], ["Ca", "2e", 0.9211, 0.25, 0.5605], ["Ca", "4f", 0.4624, 0.0209, 0.7457], ["Au", "2e", 0.386, 0.25, 0.4506]], "relaxed_in": "r²SCAN", "starting_structure": "a calculated one from the Alexandria database"}, "values": {"filled_shells": {"Au 5d": {"electrons_per_atom": 9.9, "centre_eV": -4.96, "lower_mark_eV": -5.1, "upper_mark_eV": -4.8}}, "states_at_the_fermi_level_per_eV_per_atom": 0.76, "mean_states_per_eV_per_atom_in_ranges_from_the_fermi_level": {"−1.5 to 0 eV": 0.62, "−0.3 to 0 eV": 0.81, "0 to 0.3 eV": 0.91, "0 to 1.5 eV": 1.17}, "shares_at_the_fermi_level_percent": {"Ca 3d": 43, "Sr 4d": 22, "Au 5d": 1, "the rest": 34}, "states_at_the_fermi_level_per_eV_per_atom_of_its_element": {"Sr 4d": 0.84, "Ca 3d": 0.54, "Au 5d": 0.029}}, "ground_state": {"method": "r²SCAN", "program": "our DFT code", "energy_above_hull_meV_per_atom": 50, "magnetic_order": "none"}, "notes_on_the_results": {"notes": ["Within 1.5 eV of the Fermi level the density of states, per eV and atom and averaged over about 0.1 eV, is highest (1.42) at +1.15 eV. Within 1.5 eV of the Fermi level it is lowest (0.44) at −0.80 eV.", "The remaining notes are on the crystal's structure and ground state.", "Another structure of this formula, one from Alexandria in space group Cm, lies 17 meV per atom below the crystal."]}, "run_times": {"this_property": ["Our DFT code, r²SCAN single point with density of states, 2 runs (10 atoms, 150 k-points, 792-point k-mesh for the density of states): 72 to 87 s each on 16 vCPUs (Intel Xeon).", "Of these, the runs added for the analysis of the shells (methods run: r²SCAN) used 19 vCPU-minutes.", "Of these, the runs added for the analysis of the Fermi level (methods run: r²SCAN) used 23 vCPU-minutes.", "A calculation may also rest on runs that weren't added for it."]}}